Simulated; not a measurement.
{"formula": "MoMnRh6", "space_group": "P4/mmm", "property": "electric field gradients and quadrupole couplings", "method": {"name": "r²SCAN", "program": "dft", "known_error": "In our tests on 74 crystals, none a known magnet or with a U, 83 quadrupole couplings lay typically 10% from the measured ones, but small ones can be far off, and in four salts with nearly degenerate d orbitals Fe's Mössbauer splittings were mostly 1.6 to 3 times too large."}, "notes": ["The gradients are for atoms at rest. Vzz is the tensor's principal value of largest size. A coupling is the size of eQVzz/h, for the isotope's tabulated quadrupole moment Q (Stone, IAEA, INDC(NDS)-0833, 2021). A site's number counts its element's sites in the structure's order.", "The remaining notes are on the crystal's structure and ground state.", "r²SCAN can give a metal moments that are too large, or that the real one lacks, and can choose the wrong order."], "caution": "Some of these results are doubtful; see the notes after them.", "structure": {"cell": {"a": 5.398, "c": 3.815}, "sites": [["Mo", "1a", 0, 0, 0], ["Mn", "1c", 0.5, 0.5, 0], ["Rh", "2f", 0, 0.5, 0], ["Rh", "4k", 0.2472, 0.2472, 0.5]], "relaxed_in": "r²SCAN", "starting_structure": "a calculated one from the Alexandria database"}, "values": {"sites": {"Mo": {"Vzz_1e21_V_per_m2": -2.19, "asymmetry": 0.0, "isotope": "95Mo", "quadrupole_coupling_size_MHz": 1.16, "highest_NQR_line_MHz": 0.349}, "Mn": {"Vzz_1e21_V_per_m2": -0.19, "asymmetry": 0.0, "Vzz_axis": "along c", "isotope": "55Mn", "quadrupole_coupling_size_MHz": 1.51, "highest_NQR_line_MHz": 0.453}, "Rh1": {"Vzz_1e21_V_per_m2": 2.82, "asymmetry": 0.11}, "Rh2": {"Vzz_1e21_V_per_m2": -2.41, "asymmetry": 0.51}}}, "ground_state": {"method": "r²SCAN", "program": "dft", "energy_above_hull_meV_per_atom": 0, "magnetic_order": "antiferromagnetic"}, "notes_on_the_results": {"notes": ["At Mn, a coarser mesh of k-points changes the gradient by 13%.", "By Löwdin's projections, Mn's d orbitals hold 5.48 electrons, and dxy + dx²−y² − (dxz + dyz)/2 − dz² is −0.02, with z along the axis of Vzz. These counts move charge from anions to cations, so they compare only between sites with like neighbours, and to about 0.03 electron. A positive imbalance makes Vzz more positive, but uneven p orbitals, which aren't counted, often outweigh it.", "At Mo, Rh1 and Rh2, a coarser mesh of k-points may change the gradient by up to a quarter, or by 0.04 × 10²¹ V/m² where it is small.", "The gradients are those of the magnetic state, whose order, uneven filling of the orbitals or slight distortion can give a site a gradient or an asymmetry that the structure's symmetry forbids. Where it makes a site's atoms differ, the largest is given. Vzz runs from −2.41 to −2.12 at Rh2. An NQR line leaves out the hyperfine field of that order, which would split it.", "The remaining notes are on the crystal's structure and ground state.", "A non-collinear magnetic order, of which none was calculated, is likely to be lower."]}, "run_times": {"this_property": ["r²SCAN single point with electric field gradients, 2 runs (32 atoms, spin-polarised): 50 s (128 k-points) and 97 s (256 k-points) on 16 vCPUs (AMD EPYC).", "r²SCAN single point (32 atoms, 256 k-points, spin-polarised): 2.2 min on 16 vCPUs (AMD EPYC).", "Together these used 74 vCPU-minutes."]}}